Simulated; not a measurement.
{"formula": "Fr2AgPbF6", "space_group": "Fm-3m", "property": "relaxed structure and formation energy", "method": {"name": "r²SCAN", "program": "dft", "known_error": "On oxides and halides in our tests, it missed measured formation enthalpies by 0.07 eV per atom and volumes by 1% on average."}, "notes": ["A learned potential took the relaxation's first steps, and DFT finished it. No distortion of lower symmetry was looked for, except any that an order of spins or orbitals brings, so the crystal may be unstable against one.", "The values with spin–orbit coupling rest on a further run, with no atom moved. All the others leave it out. In our tests on four compounds of Pb, formation energies lay 0.12 eV per atom below measured enthalpies on average without the coupling, and 0.03 below with it.", "The hull is built from a list of measured and predicted phases of these elements, in the same method. Most of those were relaxed by a learned potential and then loosely by DFT, which in a few left the potential's cell as it was.", "The states at the Fermi level are averaged over about 0.1 eV.", "Our list of phases has no other structure of this formula, so none was compared.", "Nearly all the compounds of Fr from which the hull is built are copies of like elements' compounds, so a missing competing phase is likelier than usual.", "Francium has no stable isotope, so this crystal is radioactive."], "caution": "Some of these results are doubtful; see the notes after them.", "values": {"formation_energy_eV_per_atom": -2.363, "energy_above_hull_meV_per_atom": 6, "band_gap_eV": 0.0, "states_at_fermi_level_per_eV_per_atom": 0.16, "unenhanced_sommerfeld_coefficient_mJ_per_K2_per_mol_of_atoms": 0.38, "density_g_per_cm3": 7.28, "volume_Å3_per_atom": 19.97, "magnetic_order": "none", "formation_energy_with_spin_orbit_eV_per_atom": -2.329, "band_gap_with_spin_orbit_eV": 0.0, "states_at_fermi_level_with_spin_orbit_per_eV_per_atom": 0.16, "dimensions_of_bonding": 3, "is_polar": false, "nearest_neighbours_Å": {"Ag–F": 2.32, "Pb–F": 2.32, "Fr–F": 3.28}, "neighbours": {"Fr": "12 F at 3.28 Å [FrF₁₂ cuboctahedron]", "Ag": "6 F at 2.32 Å [AgF₆ octahedron]", "Pb": "6 F at 2.32 Å [PbF₆ octahedron]", "F": "1 Pb at 2.32 Å, 1 Ag at 2.32 Å (Pb–F–Ag 180°) and 4 Fr at 3.28 Å"}, "lowest_mixture_of_other_formulas": [{"formula": "Fr2PbF6", "space_group": "P-3m1", "share_of_atoms": 0.54, "formation_energy_eV_per_atom": -2.618, "structure_is_by_analogy": true}, {"formula": "FrPbF3", "space_group": "R3c", "share_of_atoms": 0.2, "formation_energy_eV_per_atom": -2.677, "structure_is_by_analogy": true}, {"formula": "Fr2AgF4", "space_group": "Cmce", "share_of_atoms": 0.14, "formation_energy_eV_per_atom": -2.274, "structure_is_by_analogy": true}, {"formula": "Ag2F", "space_group": "P-3m1", "share_of_atoms": 0.12, "formation_energy_eV_per_atom": -0.847, "structure_is_from": "the Materials Project"}], "energy_above_that_mixture_meV_per_atom": 6}, "structure": {"cell": {"a": 9.279}, "sites": [["Fr", "8c", 0.25, 0.25, 0.25], ["Ag", "4a", 0, 0, 0], ["Pb", "4b", 0.5, 0.5, 0.5], ["F", "24e", 0.25, 0, 0]], "relaxed_in": "r²SCAN", "before_relaxation": {"source": "a guess, made by putting other elements into another crystal's structure, with its cell estimated from like compounds, by learned potentials and a fit to DFT's volumes", "space_group": "Fm-3m", "cell": {"a": 9.364}, "sites": [["Fr", "8c", 0.25, 0.25, 0.25], ["Ag", "4a", 0, 0, 0], ["Pb", "4b", 0.5, 0.5, 0.5], ["F", "24e", 0.2512, 0, 0]]}}, "notes_on_the_results": {"notes": ["Through its 6 F, Ag shares corners with 6 Pb. Through its 6 F, Pb shares corners with 6 Ag. That count leaves out Fr.", "The formation energy is relative to bcc Fr (a calculated form, as the solid has never been made), fcc Ag, fcc Pb and F₂ molecules.", "No lower state came from starting with parallel or opposed spins.", "In our runs, under 1% of the halogen-rich crystals that began from a measured structure were metals without moments. So the real crystal may distort, split its valences or take moments, and have a gap, though HSE06 seldom opened one in such a metal's own structure."]}, "run_times": {"relaxation_and_ground_state": ["The learned potential PET-MAD, first guess at the structure, which DFT may not use (10 atoms): 13 s on 4 vCPUs (AMD EPYC).", "r²SCAN single point, 9 runs: from 3 s (10 atoms, 5×5×5 k-mesh, light settings) to 62 s (20 atoms, 64 k-points, spin-polarised, light settings) on 4 vCPUs, summing to 2.6 min.", "r²SCAN relaxation (10 atoms, 6×6×6 k-mesh, 5 steps): 42 s on 4 vCPUs (Intel Xeon).", "r²SCAN single point with band energies (10 atoms, 6×6×6 k-mesh, bands at 45 k-points): 18 s on 4 vCPUs (Intel Xeon).", "r²SCAN single point with density of states (10 atoms, 5×5×5 k-mesh, 10×10×10 k-mesh for the density of states): 11 s on 4 vCPUs (Intel Xeon).", "r²SCAN+SOC single point with density of states (10 atoms, 5×5×5 k-mesh, 10×10×10 k-mesh for the density of states): 53 s on 16 vCPUs (Intel Xeon).", "Together these used 30 vCPU-minutes."]}}